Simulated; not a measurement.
{"formula": "Li4Ta3NbO12", "space_group": "R3", "property": "point defect", "of": {"defect": "interstitial H"}, "method": {"name": "HSE06 supercell at one k-point, with the atoms held where r²SCAN left them after a search in PBEsol, and corrected for its size", "program": "VASP 6.6.1, with our DFT code for the band gap and the permittivities, and pydefect 0.10.1 for the correction", "known_error": "This sort of defect wasn't checked systematically, but donors' levels deeper than 0.1 eV were 0.3 eV from measured ones on average, and anion vacancies' 0.5 eV."}, "notes": ["Charges from +1 to −1 were calculated, in a supercell of 80 atoms whose images lie 10.3 Å apart. There, at one mean-value k-point, away from Γ, VASP relaxed eleven defect structures with PBEsol, and then, with r²SCAN, the best at each charge that the defect held. A relaxation stops, often at its first step in the second functional, once it is predicted to gain under 4 meV more in the first or 8 meV in the second, and that gain is counted. One that runs out of steps may have up to 50 meV left. The size correction (after Kumagai and Oba) uses a static permittivity of 32 to 41 by axis.", "Only its likeliest places were calculated, so a lower one may have been missed. Only the nearest neighbours are listed, so longer bonds may be left out.", "The remaining notes are on the crystal's structure and ground state.", "In a wide-gap oxide of Ti, V, Nb, Ta, Mo or W, the gap in r²SCAN is typically 0 to 15% below the measured edge of absorption, by our tests."], "caution": "Some of these results are doubtful; see the notes after them.", "structure": {"cell": {"a": 5.136, "c": 27.638}, "sites": [["Li", "3a", 0, 0, 0], ["Li", "3a", 0, 0, 0.2489], ["Li", "3a", 0, 0, 0.4987], ["Li", "3a", 0, 0, 0.7482], ["Ta", "3a", 0, 0, 0.1405], ["Ta", "3a", 0, 0, 0.3905], ["Ta", "3a", 0, 0, 0.8904], ["Nb", "3a", 0, 0, 0.6402], ["O", "9b", 0.0459, 0.7025, 0.3567], ["O", "9b", 0.0469, 0.3439, 0.1067], ["O", "9b", 0.0469, 0.3436, 0.6066], ["O", "9b", 0.0471, 0.703, 0.8567]], "relaxed_in": "r²SCAN", "starting_structure": "an ordered model of a disordered alloy, made by putting other elements into a structure from the Materials Project or the Crystallography Open Database and relaxing it with the learned potential PET-OMat"}, "values": {"host_band_gap_eV": 5.18, "stable_charges": [1, 0, -1], "transition_levels": [{"charges": "+1/0", "above_valence_band_eV": 4.33, "below_conduction_band_eV": 0.86}, {"charges": "0/-1", "above_valence_band_eV": 4.74, "below_conduction_band_eV": 0.45}]}, "ground_state": {"method": "r²SCAN", "program": "our DFT code", "energy_above_hull_meV_per_atom": 1, "magnetic_order": "none"}, "notes_on_the_results": {"notes": ["VASP then ran HSE06 on three of the defect's structures and on the perfect cell, with the atoms held. Those are the states that were stable in r²SCAN or might become so, and the hybrid hasn't tested any other charge. The valence-band top is the perfect cell's highest level, moved by r²SCAN's step from its k-point to the true top, and the gap of 5.2 eV is HSE06's by our DFT code. These values leave out spin–orbit coupling, which narrows the ground state's gap by 0.08 eV.", "As the Fermi level rises through the gap, the defect's charge goes from +1 to 0, then −1. (+1/0) lies 4.33 eV above the valence-band top and 0.86 eV below the conduction-band bottom. (0/−1) lies 4.74 eV above the valence-band top and 0.45 eV below the conduction-band bottom.", "Counting from the valence-band top, the study from r²SCAN's energies, in the same gap, has (+1/0) at 4.23 eV; (0/−1) unsettled at 4.64 eV. That study's energy at a charge of 0 isn't plain r²SCAN's, whose self-interaction tends to spread a carrier. The trapped electron's energy is taken from its orbital, as calculated in the same structure without that carrier.", "At a charge of +1, it has 1 O at 1.01 Å. At a charge of 0, with one unpaired electron and 84% of the atoms' spin on one Nb, it has 1 O at 0.99 Å. At a charge of −1, it has 1 Nb at 1.71 Å and 1 Li at 1.97 Å.", "With self-interaction taken out, the study in r²SCAN traps an electron 0.95 eV from the conduction-band bottom, at a charge of 0. Methods can differ by half an eV or more on such a carrier, even on one structure.", "In the study in r²SCAN, the last electron at a charge of −1 is bound hardly more deeply, if at all, than one that traps itself in the perfect crystal, which gains 0.65 eV with its self-interaction avoided. So it may belong or pass to the host, and that charge may not be stable. In such a compound of Nb and Ta, HSE06's gap may be too wide as well as too narrow, and the levels' depths err with it."]}, "run_times": {"this_property": ["Our DFT code, r²SCAN single point (20 atoms, 49 k-points): 9 s on 4 vCPUs (AMD EPYC).", "Our DFT code, HSE06 single point with band energies (20 atoms, 32 k-points, bands at 4 k-points): 54 s on 16 vCPUs (AMD EPYC).", "Our DFT code, r²SCAN single point with band energies (20 atoms, 108 k-points, bands at 4 k-points): 15 s on 4 vCPUs (AMD EPYC).", "Our DFT code, r²SCAN DFPT Γ-point phonons, permittivity and Born charges with their ground state (20 atoms, 49 k-points, 49-point k-mesh for the density and further k-points of its own for the field's response): 32 s on 16 vCPUs (AMD EPYC).", "pydefect, finite-size charge corrections, 21 runs: 2 to 3 s each on 4 vCPUs, summing to 46 s.", "Its runs, timed or not, include those on the perfect crystal, and the semilocal search for the defect's structures."]}}